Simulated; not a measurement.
{"formula": "Zn4GaSn", "space_group": "F-43m", "property": "optical response and colour of a metal", "method": {"name": "r²SCAN", "program": "dft", "known_error": "In our tests on 21 metals, its reflectance near 633 nm missed the measured one by 4 percentage points in the median, but by 19 to 28 in copper, TiN and AuAl₂, and in an earlier test by 38 in VN."}, "notes": ["The spectrum is that of independent particles, without local fields or spin–orbit coupling. The free electrons' damping isn't calculated, but taken as 0.1 eV. The transitions between bands are smeared by 0.1 eV, and their lifetimes, which would smooth peaks and dips, are left out.", "A reflectance is a flat surface's at normal incidence, and the colour is that of its mirror reflection in daylight. They and ε are means over polarisations. The film is free-standing and has that mean ε, and the sunlight is AM1.5G. The sphere is far smaller than the wavelength, and a value for a range is a mean over photon energy.", "The lowest plasmon is taken as the first energy at which ε₁ rises through zero with an ε₂ under 2, or under 5 if that zero is sharp. The strongest peak of energy loss can lie far higher. Over 8 eV ε₁ often grazes zero, so the plasmon can be many eV wide, and another zero could have counted. Its energy hasn't been tested against measurement.", "The remaining notes are on the crystal's structure and ground state.", "r²SCAN puts grey tin, the reference for Sn, about 0.1 eV per atom too far below white tin, the metal (against the real difference in Mehl et al., arXiv:2010.07168). So a metal's formation energy can be about 0.1 eV too high for each Sn atom, as our fit to measured intermetallics also finds, with a wide scatter. That changes its energy above the hull only where elemental Sn is a competing phase."], "structure": {"cell": {"a": 7.478}, "sites": [["Zn", "16e", 0.6256, 0.6256, 0.6256], ["Ga", "4a", 0, 0, 0], ["Sn", "4c", 0.25, 0.25, 0.25]], "relaxed_in": "r²SCAN", "starting_structure": "a calculated one from the Alexandria database"}, "values": {"unscreened_plasma_energy_of_free_electrons_eV": 10.33, "lowest_plasmon_eV": 12.79, "interband_onset_eV": null, "reflectance_percent": {"450 nm": 91, "550 nm": 91, "633 nm": 91, "650 nm": 91}, "permittivity_at_633_nm": {"ε1": -49, "ε2": 18}, "interband_ε2": {"0.5 eV": 144, "0.75 eV": 86, "1 eV": 53, "1.25 eV": 69, "1.5 eV": 36, "2 eV": 16, "3 eV": 5.4, "5 eV": 1.1}, "plasmonic_quality_−ε1/ε2_at_633_nm": 2.7, "colour_CIELAB": {"L*": 96, "a*": 0, "b*": 0, "C*": 0}, "sunlight_absorbed_by_an_opaque_piece_percent": 9, "daylight_through_a_10_nm_film_percent": 11, "absorption_of_a_small_sphere_in_water_um2_per_um3": {"400 to 700 nm": 2.9, "700 to 1350 nm": 0.76}, "mean_interband_ε2_from_800_to_2500_nm": 73}, "ground_state": {"method": "r²SCAN", "program": "dft", "energy_above_hull_meV_per_atom": 169, "magnetic_order": "none"}, "notes_on_the_results": {"notes": ["With the transitions between bands, the lowest plasmon lies at 12.79 eV, where the mean ε₁ rises through zero and ε₂, with the free electrons' part, is 0.47.", "Up to 8 eV, the mean ε₂ of the transitions between bands has a local peak of 80 at 1.2 eV. It is already over 1 at 0.3 eV, the lowest energy that is looked at, so no onset is given. A clear window, in which it stays under 1 just above the plasmon, is looked for only where the plasmon lies under 5 eV.", "The absorption of a small sphere of it in water has no strong, clear peak between 0.5 and 5 eV, but rises to 42 μm² per μm³ by 5 eV. The sphere's plasmon needs ε₁ near −3.5 and a small ε₂."]}, "run_times": {"this_property": ["r²SCAN single point with independent-particle optics (6 atoms, 8×8×8 k-mesh, 72 bands, k·p interpolation between the k-points): 45 s on 4 vCPUs (Intel Xeon)."]}}